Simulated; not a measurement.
{"formula": "Hf2Pt9Ga", "space_group": "P4/mmm", "property": "Bader charges", "method": {"name": "r²SCAN, with Bader's analysis of the density", "program": "our DFT code", "known_error": "In our tests on over 100 crystals, our DFT code's and VASP's mean charges of an element differed by 0.01 e in the median, and by about 0.3 e at most, in perchlorates, where our DFT code's match a calculation with all the electrons."}, "notes": ["Sites are numbered by element in the order of the structure's list, and are given only where an element's atoms differ by 0.05 e or more.", "A Bader charge is not an oxidation state: in a salt it's usually smaller, and in an alloy it also counts how the atoms share the space.", "Our own script averages the atoms' charges, and gives any maximum of the density on a bond between two like atoms of a non-metal or metalloid to those atoms.", "Electrons between the atoms, as in an electride, count as an atom's unless the density has a maximum there.", "The values leave out spin–orbit coupling."], "values": {"mean_charges_e": {"Hf": 2.0, "Pt": -0.55, "Ga": 0.95}, "charges_of_unlike_sites_e": {"Pt1": -0.36, "Pt2": -0.64, "Pt3": -0.64, "Pt4": -0.51}, "mean_basin_volumes_Å3": {"Hf": 11.2, "Pt": 17.2, "Ga": 10.8}}, "structure": {"cell": {"a": 3.982, "c": 11.891}, "sites": [["Hf", "2g", 0, 0, 0.3289], ["Pt", "1c", 0.5, 0.5, 0], ["Pt", "2e", 0, 0.5, 0.5], ["Pt", "2h", 0.5, 0.5, 0.3315], ["Pt", "4i", 0, 0.5, 0.1639], ["Ga", "1a", 0, 0, 0]], "relaxed_in": "r²SCAN", "starting_structure": "a calculated one from the Alexandria database"}, "ground_state": {"method": "r²SCAN", "program": "our DFT code", "energy_above_hull_meV_per_atom": 0, "magnetic_order": "none"}, "run_times": {"this_property": ["Our DFT code, r²SCAN single point with Bader charges (12 atoms, 486 k-points): 38 s on 4 vCPUs (AMD EPYC)."]}}